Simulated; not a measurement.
{"formula": "LiGeBO4", "space_group": "I-4", "property": "point defect", "of": {"defect": "Li vacancy"}, "method": {"name": "DD-RSH-CAM supercell at one k-point, with the atoms held where r²SCAN left them after a search in PBEsol, and corrected for its size", "program": "VASP 6.6.1, with our DFT code for the band gap and the permittivities, and pydefect 0.10.1 for the correction"}, "notes": ["Charges from +3 to −1 were calculated, in a supercell of 91 atoms whose images lie 10.1 Å apart. There, at one mean-value k-point, away from Γ, VASP relaxed 17 defect structures with PBEsol, and then, with r²SCAN, the best at each charge that the defect held. A relaxation stops, often at its first step in the second functional, once it is predicted to gain under 4 meV more in the first or 8 meV in the second, and that gain is counted. One that runs out of steps may have up to 50 meV left. The size correction (after Kumagai and Oba) uses a static permittivity of 6.0 to 6.9 by axis.", "VASP then ran DD-RSH-CAM on four of the defect's structures and on the perfect cell, with the atoms held. Those are the states that were stable in r²SCAN or might become so, and the hybrid hasn't tested any other charge. The valence-band top is the perfect cell's highest level, moved by r²SCAN's step from its k-point to the true top, and the gap of 9.3 eV is DD-RSH-CAM's by our DFT code. DD-RSH-CAM's share of exact exchange falls from 100% at short range to 35% at long range, which is the inverse of the crystal's electronic permittivity, and is half way between at 0.3 Å.", "Only the nearest neighbours are listed, so longer bonds may be left out.", "The remaining notes are on the crystal's structure and ground state.", "The gap in r²SCAN is typically 20 to 30% too narrow, by our tests."], "caution": "Some of these results are doubtful; see the notes after them.", "values": {"host_band_gap_eV": 9.27, "stable_charges": [1, 0, -1], "further_charges_may_be_stable": true, "transition_levels": [{"charges": "+1/0", "above_valence_band_eV": 1.93, "below_conduction_band_eV": 7.33}, {"charges": "0/-1", "above_valence_band_eV": 2.83, "below_conduction_band_eV": 6.43}]}, "structure": {"cell": {"a": 4.496, "c": 6.909}, "sites": [["Li", "2a", 0, 0, 0], ["Ge", "2b", 0, 0, 0.5], ["B", "2c", 0, 0.5, 0.25], ["O", "8g", 0.1706, 0.287, 0.3679]], "relaxed_in": "r²SCAN", "starting_structure": "a measured one from the Crystallography Open Database"}, "ground_state": {"method": "r²SCAN", "program": "our DFT code", "energy_above_hull_meV_per_atom": 0, "magnetic_order": "none"}, "notes_on_the_results": {"notes": ["As the Fermi level rises through the gap, the defect's charge goes from +1 to 0, then −1. (+1/0) lies 1.93 eV above the valence-band top and 7.33 eV below the conduction-band bottom. (0/−1) lies 2.83 eV above the valence-band top and 6.43 eV below the conduction-band bottom.", "Counting from the valence-band top, the study from r²SCAN's energies, in HSE06's gap of 6.8 eV, has (0/−1) at 1.90 eV. That puts (0/−1) 4.89 eV below HSE06's conduction-band bottom. That study's energy at a charge of 0 isn't plain r²SCAN's, whose self-interaction tends to spread a carrier. The trapped hole's energy is taken from its orbital, as calculated in the same structure without that carrier.", "At a charge of −1, its 4 nearest O (at first 1.99 Å away) move about 0.1 Å outwards. At a charge of 0, with one unpaired electron and 68% of the atoms' spin on one O, its 4 nearest O (at first 1.99 Å away) move about 0.05 Å outwards. At a charge of +1, one O atom nearby moves 1.1 Å, and then has 1 O at 1.49 Å, while one other O atom moves 0.6 Å.", "At a charge of +1, DD-RSH-CAM leaves a force of 1.6 eV/Å, net of any in the perfect cell, on an atom, so that state might gain up to some tenths of an eV by relaxing. With self-interaction taken out, the study in r²SCAN traps a hole 1.90 eV from the valence-band top, at a charge of 0. Methods can differ by half an eV or more on such a carrier, even on one structure.", "No starting structure put a second hole into the first one's distortion, so a state with two may lie lower than any here, which would deepen its level or add one.", "The study in r²SCAN has these doubts, which the hybrid hasn't tested. With the Fermi level at the valence-band top, Ge on Li's site and a distant vacancy of Ge together cost 4.3 eV less, so there this vacancy may turn into such a pair.", "In the study in r²SCAN, the last hole at a charge of +1 is bound hardly more deeply, if at all, than one that traps itself in the perfect crystal, which gains 1.03 eV with its self-interaction avoided. So it may belong or pass to the host, and that charge may not be stable. In our tests on nine oxides of Zn, Cd or main-group metals, DD-RSH-CAM's gap was always wider than the measured one, by 0.7 eV on average. So this gap may be too wide, and levels may lie nearer one edge or both than is given."], "on_the_method": {"known_error": "This sort of defect wasn't checked systematically, but donors' levels deeper than 0.1 eV were 0.4 eV from measured ones on average, and anion vacancies' 0.2 eV."}}, "run_times": {"this_property": ["Our DFT code, r²SCAN DFPT permittivity and Born charges with their ground state (7 atoms, 5×5×5 k-mesh, further k-points of its own for the field's response): 9 s on 4 vCPUs (AMD EPYC).", "Our DFT code, RPA@r²SCAN dielectric matrix at one q-point with its ground state (7 atoms, 2×2×2 k-mesh, 627 empty bands, 150 eV screening cutoff): 9 s on 4 vCPUs (Intel Xeon).", "Our DFT code, DD-RSH-CAM single point (7 atoms, 75 k-points): 11 s on 16 vCPUs (Intel Xeon).", "Our DFT code, DD-RSH-CAM's screened stand-in single point with band energies (7 atoms, 75 k-points, bands at 3 k-points): 12 s on 16 vCPUs (AMD EPYC).", "Our DFT code, r²SCAN single point (7 atoms, 5×5×5 k-mesh): 3 s on 4 vCPUs (AMD EPYC 9R45).", "Our DFT code, HSE06 single point with band energies (7 atoms, 75 k-points, bands at 3 k-points): 15 s on 16 vCPUs (AMD EPYC).", "Our DFT code, r²SCAN single point with band energies (7 atoms, 245 k-points, bands at 4 k-points): 6 s on 4 vCPUs (AMD EPYC).", "Our DFT code, r²SCAN DFPT Γ-point phonons, permittivity and Born charges with their ground state (7 atoms, 5×5×5 k-mesh, further k-points of its own for the field's response): 13 s on 4 vCPUs (AMD EPYC 9R45).", "pydefect, finite-size charge corrections, 26 runs: 2 s each on 4 vCPUs (Intel Xeon), summing to 52 s.", "Its runs, timed or not, include those on the perfect crystal, and the semilocal search for the defect's structures."]}}